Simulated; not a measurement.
{"formula": "Ba4MgTa10O30", "space_group": "Imm2", "property": "spin–orbit splittings at the band edges", "method": {"name": "r²SCAN with spin–orbit coupling", "program": "dft", "known_error": "In our tests on 11 semiconductors with no atom heavier than tellurium, r²SCAN's split-off energies were typically 5% under the measured ones (in Carrier and Wei, arXiv:cond-mat/0403409), while its gaps are usually too narrow, and its spin splittings have had only one test against measurement (Sakano et al., arXiv:1205.3005)."}, "notes": ["The bands, and so the gap, were made self-consistent with spin–orbit coupling, with no atom moved.", "But for a few atoms, the crystal's cell is nearly 2 copies of a smaller one. The smaller cell's bands and phonon branches are folded into this one's zone, so a gap may be direct, or a state or mode lie at Γ, only by that folding.", "Coordinates of k are in the reciprocal axes of the conventional cell.", "The remaining notes are on the crystal's structure and ground state.", "In a wide-gap oxide of Ti, V, Nb, Ta, Mo or W, the gap in r²SCAN is typically 0 to 15% below the measured edge of absorption, by our tests."], "structure": {"cell": {"a": 7.791, "b": 10.221, "c": 15.199}, "sites": [["Ba", "2a", 0, 0, 0], ["Ba", "2a", 0, 0, 0.4102], ["Ba", "2b", 0, 0.5, 0.4898], ["Ba", "2b", 0, 0.5, 0.8972], ["Mg", "2a", 0, 0, 0.6753], ["Ta", "4c", 0.2509, 0, 0.2012], ["Ta", "8e", 0.2489, 0.3128, 0.072], ["Ta", "8e", 0.2504, 0.3164, 0.3235], ["O", "2a", 0, 0, 0.1827], ["O", "2b", 0, 0.5, 0.721], ["O", "4c", 0.2349, 0, 0.8722], ["O", "4c", 0.2838, 0, 0.5365], ["O", "4d", 0, 0.1396, 0.5711], ["O", "4d", 0, 0.198, 0.8475], ["O", "4d", 0, 0.2948, 0.0791], ["O", "4d", 0, 0.3353, 0.33], ["O", "8e", 0.2124, 0.1343, 0.7039], ["O", "8e", 0.2203, 0.3695, 0.6082], ["O", "8e", 0.2325, 0.2468, 0.4543], ["O", "8e", 0.2296, 0.1302, 0.2969]], "relaxed_in": "r²SCAN", "starting_structure": "a calculated one from the Materials Project"}, "values": {"r²SCAN_gap_without_the_coupling_eV": 3.09, "r²SCAN_gap_with_the_coupling_eV": 3.07, "valence_top_at": "Γ", "conduction_bottom_at": "near k = (0, 0.5, 0)", "valence_spin_splitting_meV": 0, "valence_spin_splitting_coefficient_α_eV_Å": "under 0.05", "conduction_spin_splitting_meV": 8}, "ground_state": {"method": "r²SCAN", "program": "dft", "energy_above_hull_meV_per_atom": 18, "magnetic_order": "none"}, "notes_on_the_results": {"notes": ["Without the coupling, neither edge is a threefold level that lies clear of the other bands, so no split-off energy is given.", "Spins at the valence edge: the band's two branches lie within 1 meV of each other. Near Γ they have no splitting that is linear in k, or one with a coefficient under 0.05 eV Å.", "Spins at the conduction edge: the band's two branches lie 8.3 meV apart. The edge is a valley away from the k-points at which time reversal makes them meet, so it has no linear coefficient."]}, "run_times": {"this_property": ["r²SCAN+SOC single point with band energies (45 atoms, 3×3×3 k-mesh, with a search for the band edges over many further k-points): 4.8 min on 16 vCPUs (AMD EPYC)."]}}